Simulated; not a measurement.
{"material": "amorphous B₅₂Mg₂₀Ca₁₄Zr₁₄ oxide", "family": "silicate glasses and oxynitrides", "design": {"base": "B", "second": "Ca", "second_percent": 14, "third": "Mg", "third_percent": 20, "fourth": "Zr", "fourth_percent": 14, "nitrogen": 0}, "nominal_atomic_percent": {"B": 21.67, "Ca": 5.83, "Mg": 8.33, "O": 58.33, "Zr": 5.83}, "method": "One cell of this glass, which learned potentials quenched from the melt and DFT then relaxed. One cell's values scatter about the glass's. Springs kept the hot anions from pairing. So fast a quench leaves more disorder than a real glass has, and the composition may really crystallise or unmix. VASP then calculated the cells in r²SCAN+rVV10 at one k-point, without spin. A cell counts as relaxed if no force is over 0.15 eV/Å. A learned potential proposes how the ions follow a strain or a field, and directions in which it slides are pinned. That can leave one cell's modulus a fifth too high. The moduli are Voigt's averages, an upper bound. Neighbours are counted within 1.32 times the cation's usual distance to its three nearest anions, and their means are over the cations. The mean bond length averages each kind of bond's median. The formation energy is from the elements' crystals and molecules, whose runs had their own cutoff and k-meshes, with no correction. The electrons' responses are plain r²SCAN's. The spectrum is of independent electrons on a finer mesh, with the empty bands raised by HSE06's shift. Tauc's line is fitted where α is 30,000 to 200,000 per cm, and no gap is given where it ends well below the cells' lowest transitions. The index is at 633 nm, from ε∞ in a finite field, with that spectrum's dispersion.", "check_against_measurements": {"summary": "Against measurements on dense films and bulk glasses of oxides and oxynitrides, this method's mean error, and its root-mean-square error in a change, were: density 1% low and 5% (45 cases); Young's modulus 18% low and 21% (29 cases); index 1% high and 3% (34 cases); dielectric constant κ 3% low and 37% (76 cases); Tauc gap 13% low and 23% (31 cases, and 1 with no value). Over amorphous materials of all sorts, they were 1% high and 2% for 50 bond lengths, and 1% high and 13% for 53 coordination numbers. No formation energy or thermal conductivity was compared.", "properties": {"density": {"bar": "met", "least_change_taken_as_resolved": "12%"}, "Young's modulus": {"bar": "missed, with an error in a change of 21% (23% among films), against a bar of 11% and 64% for predicting no change", "least_change_taken_as_resolved": "26%"}, "refractive index": {"bar": "missed, with an error in a change of 4.1% among films, against a bar of 3.5% and 19% for predicting no change", "least_change_taken_as_resolved": "7%"}, "dielectric constant κ": {"bar": "missed, with an error in a change of 37% (45% among films), against a bar of 15% and 90% for predicting no change", "least_change_taken_as_resolved": "57%"}, "Tauc gap": {"bar": "missed, with an error in a change of 23%, against a bar of 9% and 39% for predicting no change", "least_change_taken_as_resolved": "26%"}, "mean bond length": {"bar": "missed, with an error in a change of 2.7% among films, against a bar of 2% and 22% for predicting no change", "least_change_taken_as_resolved": "4%"}, "mean coordination number": {"bar": "missed, with an error in a change of 13% (15% among films), against a bar of 10% and 69% for predicting no change", "least_change_taken_as_resolved": "17%"}}}, "atoms_in_the_cell": {"B": 22, "Ca": 6, "Mg": 9, "O": 60, "Zr": 6}, "density_g_per_cm3": 3.065, "youngs_modulus_gpa": 66.908, "mean_coordination": 4.465, "mean_bond_length_angstrom": 1.902, "formation_energy_ev_per_atom": -2.937, "static_dielectric_constant": 8.674, "refractive_index": 1.703, "tauc_gap_ev": 5.917, "bulk_modulus_gpa": 49.381, "shear_modulus_gpa": 26.255, "electronic_dielectric_constant": 2.845, "hse06_gap_between_levels_at_gamma_ev": 5.764, "failures": [], "structure_from_the_learned_potential": {"cubic_cell_side_angstrom": 10.632, "positions_angstrom": {"B": [[9.648, 9.841, 2.29], [0.902, 9.631, 4.921], [7.208, 0.224, 9.838], [8.497, 1.622, 3.1], [6.643, 4.853, 0.454], [0.045, 2.766, 2.795], [6.647, 9.16, 5.279], [7.868, 0.669, 5.241], [2.542, 0.868, 8.162], [0.242, 5.283, 6.894], [0.586, 7.303, 4.067], [0.867, 6.977, 10.555], [1.0, 0.668, 1.855], [9.246, 6.071, 3.801], [3.52, 5.951, 1.068], [10.239, 3.316, 8.522], [3.189, 2.647, 9.743], [3.699, 8.377, 4.942], [7.083, 5.136, 3.757], [3.422, 3.453, 1.631], [6.945, 4.655, 7.302], [3.364, 2.426, 6.313]], "Ca": [[9.965, 9.22, 10.312], [9.039, 3.314, 5.681], [6.193, 1.208, 7.631], [7.644, 8.181, 8.153], [3.413, 0.888, 3.936], [2.438, 8.705, 2.075]], "Mg": [[1.783, 4.582, 4.572], [8.048, 2.788, 0.156], [9.237, 5.363, 9.511], [3.832, 0.572, 0.647], [5.381, 7.57, 3.183], [0.748, 5.526, 1.919], [5.336, 3.663, 5.557], [5.913, 2.699, 2.37], [2.194, 5.334, 9.133]], "O": [[7.14, 1.563, 9.594], [0.074, 4.632, 8.136], [6.333, 8.421, 1.387], [3.898, 2.938, 2.761], [3.132, 3.572, 5.626], [7.785, 1.914, 1.937], [3.266, 8.666, 6.242], [9.515, 2.542, 3.517], [5.419, 7.601, 8.606], [3.735, 9.319, 0.245], [7.049, 3.33, 6.868], [9.506, 9.907, 8.235], [8.05, 4.841, 0.487], [9.61, 3.317, 9.686], [0.229, 10.129, 1.673], [1.068, 7.816, 9.459], [8.762, 7.313, 10.08], [9.036, 0.967, 5.814], [0.265, 4.575, 5.771], [5.325, 0.681, 1.989], [2.445, 1.673, 7.049], [0.95, 8.658, 3.927], [2.314, 0.464, 1.96], [7.037, 10.393, 5.879], [3.473, 6.25, 10.374], [0.822, 3.82, 3.016], [2.94, 4.774, 1.541], [7.841, 5.38, 7.978], [0.343, 1.852, 1.794], [2.911, 6.503, 7.668], [3.316, 1.273, 9.271], [1.48, 6.375, 3.697], [9.442, 5.934, 2.459], [8.313, 5.254, 4.454], [7.428, 1.379, 4.152], [0.643, 5.627, 10.43], [0.365, 6.633, 6.994], [1.211, 0.286, 4.796], [6.518, 9.988, 9.047], [8.976, 0.141, 3.028], [3.757, 9.239, 3.91], [5.719, 5.208, 6.788], [0.858, 7.479, 1.163], [1.74, 10.405, 8.21], [4.601, 1.845, 6.084], [0.444, 9.159, 6.144], [6.197, 6.136, 0.289], [6.332, 4.023, 3.915], [10.367, 2.307, 7.641], [4.02, 6.937, 1.858], [6.392, 8.17, 6.156], [2.934, 3.623, 8.948], [6.586, 9.09, 3.929], [6.775, 6.196, 2.967], [5.986, 3.72, 0.681], [8.987, 8.71, 1.993], [4.278, 7.118, 4.809], [7.955, 10.38, 0.283], [9.936, 7.02, 4.492], [3.368, 2.599, 0.497]], "Zr": [[1.624, 8.072, 7.521], [6.976, 10.262, 2.117], [10.548, 0.363, 7.083], [7.979, 6.938, 1.257], [4.73, 6.957, 6.888], [4.921, 7.844, 10.526]]}}, "structure_relaxed_by_dft": {"cubic_cell_side_angstrom": 10.609, "positions_angstrom": {"B": [[9.661, 9.819, 2.255], [0.918, 9.674, 4.852], [7.196, 0.203, 9.809], [8.493, 1.61, 3.088], [6.626, 4.833, 0.447], [0.056, 2.779, 2.82], [6.629, 9.113, 5.267], [7.825, 0.648, 5.229], [2.523, 0.87, 8.18], [0.19, 5.32, 6.911], [0.554, 7.356, 4.053], [0.868, 6.96, 10.562], [1.016, 0.688, 1.826], [9.211, 6.088, 3.832], [3.516, 5.963, 1.053], [10.231, 3.299, 8.508], [3.227, 2.653, 9.741], [3.69, 8.341, 4.935], [7.067, 5.119, 3.762], [3.441, 3.463, 1.65], [6.925, 4.579, 7.279], [3.305, 2.434, 6.312]], "Ca": [[9.94, 9.208, 10.25], [9.002, 3.316, 5.681], [6.115, 1.161, 7.622], [7.673, 8.111, 8.077], [3.464, 0.884, 3.902], [2.447, 8.713, 2.048]], "Mg": [[1.759, 4.62, 4.608], [8.033, 2.762, 0.144], [9.244, 5.328, 9.512], [3.851, 0.576, 0.641], [5.366, 7.548, 3.17], [0.753, 5.527, 1.95], [5.299, 3.632, 5.535], [5.914, 2.688, 2.37], [2.163, 5.313, 9.114]], "O": [[7.084, 1.546, 9.569], [0.103, 4.622, 8.145], [6.34, 8.399, 1.381], [3.915, 2.952, 2.788], [3.089, 3.61, 5.67], [7.782, 1.908, 1.923], [3.261, 8.637, 6.238], [9.491, 2.548, 3.527], [5.438, 7.538, 8.565], [3.749, 9.312, 0.209], [6.988, 3.252, 6.832], [9.517, 9.835, 8.154], [8.04, 4.81, 0.482], [9.623, 3.266, 9.687], [0.237, 10.136, 1.59], [1.062, 7.802, 9.467], [8.755, 7.276, 10.051], [9.001, 0.948, 5.788], [0.212, 4.631, 5.77], [5.322, 0.665, 2.008], [2.4, 1.685, 7.074], [0.903, 8.713, 3.848], [2.331, 0.476, 1.943], [6.991, 10.354, 5.877], [3.446, 6.265, 10.337], [0.832, 3.835, 3.054], [2.953, 4.781, 1.548], [7.864, 5.269, 7.945], [0.358, 1.872, 1.814], [2.84, 6.476, 7.631], [3.341, 1.269, 9.264], [1.455, 6.41, 3.738], [9.415, 5.919, 2.488], [8.278, 5.276, 4.491], [7.396, 1.336, 4.121], [0.631, 5.605, 10.441], [0.251, 6.674, 7.046], [1.223, 0.357, 4.747], [6.539, 9.919, 9.011], [9.001, 0.14, 3.016], [3.753, 9.207, 3.9], [5.711, 5.169, 6.773], [0.883, 7.449, 1.199], [1.714, 10.389, 8.242], [4.525, 1.821, 6.036], [0.511, 9.172, 6.087], [6.189, 6.118, 0.269], [6.34, 3.989, 3.917], [10.32, 2.315, 7.592], [4.021, 6.953, 1.841], [6.374, 8.107, 6.124], [2.98, 3.633, 8.946], [6.595, 9.054, 3.91], [6.756, 6.168, 2.952], [5.963, 3.703, 0.686], [8.995, 8.684, 1.971], [4.261, 7.074, 4.791], [7.958, 10.36, 0.277], [9.88, 7.08, 4.488], [3.391, 2.599, 0.519]], "Zr": [[1.587, 8.072, 7.518], [6.989, 10.238, 2.127], [10.537, 0.376, 7.026], [7.975, 6.919, 1.256], [4.691, 6.902, 6.877], [4.941, 7.832, 10.481]]}}, "run_times": ["melt and quench on the learned potential PET-MAD-S 1.6 (with VASP's single points, to correct its pressure), 6 runs (101 to 103 atoms): 3,560 to 3,799 s each on 4 vCPUs (Intel Xeon).", "r²SCAN+rVV10 relaxation in VASP, 6 runs (101 to 103 atoms): 378 to 1,319 s each on 16 vCPUs (AMD EPYC, Intel Xeon).", "r²SCAN response to a field in VASP, 4 runs (101 to 103 atoms): 827 to 1,421 s each on 16 vCPUs (AMD EPYC, Intel Xeon).", "r²SCAN+rVV10 force constants in VASP, 4 runs (101 to 103 atoms): 491 to 785 s each on 16 vCPUs (AMD EPYC, Intel Xeon).", "r²SCAN+rVV10 elastic constants in VASP, 6 runs (101 to 103 atoms): 594 to 1,136 s each on 16 vCPUs (AMD EPYC, Intel Xeon).", "HSE06 levels in VASP, 4 runs (101 to 103 atoms): 121 to 216 s each on 16 vCPUs (AMD EPYC, Intel Xeon).", "r²SCAN optical spectrum in VASP, 4 runs (101 to 103 atoms): 336 to 718 s each on 16 vCPUs (AMD EPYC, Intel Xeon)."]}